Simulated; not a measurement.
{"formula": "Ba3ZnON2", "space_group": "P4/mmm", "property": "point defect", "of": {"defect": "interstitial H"}, "method": {"name": "r²SCAN supercell at one k-point, searched from several starting structures in PBEsol, relaxed in VASP, given its energies by single points in our DFT code, corrected for its size, and set against HSE06's band edges", "program": "VASP 6.6.1 for the supercells' structures, with our DFT code for their energies, our DFT code for the band edges and the permittivity, and pydefect 0.10.1 for the correction", "known_error": "Hydrogen's levels were 0.07 eV from measured ones on average in eight semiconductors; formation energies were 0.5 eV off for Schottky and Frenkel pairs, nearly all in halides, and a like calculation of neutral oxygen vacancies was 0.8 eV off. All those tests but the oxygen vacancies' had VASP's energies for the supercells, and not our DFT code's. The cells weren't relaxed again in our DFT code, which would usually change the energies only slightly."}, "notes": ["Charges from +1 to −1 were calculated, in a supercell of 56 atoms whose images lie 11.6 Å apart. There, at one mean-value k-point, away from Γ, VASP relaxed eleven defect structures with PBEsol, and then, with r²SCAN, the best at each charge that the defect held. A relaxation stops, often at its first step in the second functional, once it is predicted to gain under 4 meV more in the first or 8 meV in the second, and that gain is counted. One that runs out of steps may have up to 50 meV left. The size correction (after Kumagai and Oba) uses a static permittivity of 53 to 56 by axis.", "Only its likeliest places were calculated, so a lower one may have been missed. Only the nearest neighbours are listed, so longer bonds may be left out."], "structure": {"cell": {"a": 4.107, "c": 9.167}, "sites": [["Ba", "1a", 0, 0, 0], ["Ba", "2h", 0.5, 0.5, 0.2818], ["Zn", "1b", 0, 0, 0.5], ["O", "1c", 0.5, 0.5, 0], ["N", "2g", 0, 0, 0.3011]], "relaxed_in": "r²SCAN", "starting_structure": "a calculated one from the Materials Project"}, "values": {"host_band_gap_eV": 1.29, "stable_charges": [1, 0], "transition_levels": [{"charges": "+1/0", "above_valence_band_eV": 1.29, "below_conduction_band_eV": 0.0, "kind": "shallow donor"}], "formation_energy_with_fermi_level_at_valence_band_top_eV": {"+1": -0.5, "0": 0.79, "-1": 2.13}, "formation_energy_with_fermi_level_in_mid_gap_eV": 0.15, "growth_for_these_energies": {"favours_the_defect": "most", "chemical_potentials_from_elements_at_0_K_eV": {"H": -0.92}, "in_equilibrium_with": ["the phases into which the crystal would decompose, in its place", "N₂ gas at 1000 K and 1 bar", "solid Ba₂ZnN₂ from the Materials Project", "solid BaZn₅ from the Materials Project", "solid Ba₂NH from OQMD"]}}, "ground_state": {"method": "r²SCAN", "program": "our DFT code", "energy_above_hull_meV_per_atom": 9, "magnetic_order": "none"}, "notes_on_the_results": {"notes": ["Aligned by the mean electrostatic potential, HSE06's valence-band top lies 0.48 eV below r²SCAN's, and its conduction-band bottom 0.21 eV above r²SCAN's, whose gap is 0.60 eV with the supercell's settings. Unless it is said below, a deep level stays put while those edges move, so its depth changes by that edge's shift.", "The formation energies and levels are from single points in our DFT code with r²SCAN, at the same k-point, on the structures that VASP relaxed: the perfect cell's and the defect's at charges of +1 and −1. The elements' energies are our DFT code's too, as the chemical potentials are. The structures, the spins, the orbitals that decide which states count and the band masses are VASP's. So are r²SCAN's own gap and band edges above.", "The level (+1/0) is shallow: no deeper state of its electron was found by a search that began in PBEsol, and a hydrogen-like model with a calculated band mass of 0.57 free-electron masses binds it by under 0.01 eV. No negative state was found to be stable in the gap (though the crossing (+1/−1) lies only 0.02 eV inside the conduction band).", "At a charge of +1, it has 1 N at 1.03 Å.", "At a charge of −1 it or the atoms near it can rearrange, but the best such structure that was found misses being stable by 0.04 eV where it comes nearest: it has 2 Zn at 2.03 Å and 4 Ba at 2.77 to 2.80 Å.", "These energies put the crystal 9 meV per atom above its competing phases of other formulas, which is within the functional's error, so it is taken as level with them, which narrows the chemical potentials' range or fixes them. From H₂ gas at 1000 K and 1 bar, whatever else that would form, H⁺ costs −0.70 eV with the Fermi level at the valence-band top.", "H₂, N₂ and O₂ are taken as no richer than at 1000 K and 1 bar, and all else is at 0 K. Steam and hydrogen's other gaseous compounds are counted only as solids at 0 K, so in a crystal that hydrogen reduces easily the true formation energy is higher. With the Fermi level less than 0.50 eV above the valence-band top its energy is below zero, so it would form until it had pushed the Fermi level back.", "The remaining notes are on the crystal's structure and ground state.", "At its size, the gap in r²SCAN is typically 20 to 40% too narrow, by our tests, and can be under half the real one."]}, "run_times": {"this_property": ["Our DFT code, r²SCAN single point (7 atoms, 64 k-points): 7 s on 4 vCPUs (Intel Xeon).", "Our DFT code, HSE06 single point with band energies (7 atoms, 147 k-points, bands at 2 k-points): 57 s on 16 vCPUs (Intel Xeon).", "Our DFT code, r²SCAN single point with band energies (7 atoms, 128 k-points, bands at 4 k-points): 9 s on 4 vCPUs (Intel Xeon).", "Our DFT code, r²SCAN DFPT Γ-point phonons, permittivity and Born charges with their ground state (7 atoms, 256 k-points, further k-points of its own for the field's response): 50 s on 16 vCPUs (AMD EPYC).", "Our DFT code, r²SCAN DFPT Γ-point phonons with their ground state (7 atoms, 968 k-points): 51 s on 16 vCPUs (AMD EPYC).", "pydefect, finite-size charge corrections, 11 runs: 1 to 3 s each on 4 vCPUs (AMD EPYC), summing to 21 s.", "Our DFT code, r²SCAN single point, 3 runs (1 k-point): from 50 s (57 atoms, charged cell) to 75 s (56 atoms) on 4 vCPUs (Intel Xeon), summing to 3.0 min.", "Its runs, timed or not, include those on the perfect crystal, and any on an element, but not those behind its hull of competing phases."]}}